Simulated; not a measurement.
{"formula": "Zr3N4", "space_group": "Pnma", "property": "point defect", "of": {"defect": "S on N's site", "site": ["N", "4c", 0.3567, 0.25, 0.4819]}, "method": {"name": "r²SCAN supercell at one k-point, searched from several starting structures in PBEsol, corrected for its size, and set against HSE06's band edges", "program": "VASP 6.6.1, with our DFT code for the band edges and the permittivity, and pydefect 0.10.1 for the correction", "known_error": "Twenty donors' levels were 0.15 eV from measured ones on average, but the seven deeper than 0.1 eV were 0.4 off and the worst 1.4; formation energies were 0.5 eV off for Schottky and Frenkel pairs, nearly all in halides, and a like calculation of neutral oxygen vacancies was 0.8 eV off."}, "notes": ["Only the nearest neighbours are listed, so longer bonds may be left out.", "The remaining notes are on the crystal's structure and ground state.", "The gap in r²SCAN is typically 20 to 30% too narrow, by our tests."], "caution": "Some of these results are doubtful; see the notes after them.", "structure": {"cell": {"a": 9.797, "b": 3.282, "c": 10.817}, "sites": [["Zr", "4c", 0.0691, 0.25, 0.1249], ["Zr", "4c", 0.1069, 0.25, 0.5935], ["Zr", "4c", 0.2308, 0.25, 0.8529], ["N", "4c", 0.006, 0.25, 0.7745], ["N", "4c", 0.2624, 0.25, 0.2151], ["N", "4c", 0.3567, 0.25, 0.4819], ["N", "4c", 0.397, 0.25, 0.9723]], "relaxed_in": "r²SCAN", "starting_structure": "a calculated one from the Materials Project"}, "values": {"host_band_gap_eV": 1.98, "stable_charges": [1, 0], "further_charges_may_be_stable": true, "transition_levels": [{"charges": "+1/0", "above_valence_band_eV": 1.98, "below_conduction_band_eV": 0.01, "kind": "shallow donor"}], "formation_energy_with_fermi_level_at_valence_band_top_eV": {"+1": 0.44, "0": 2.41}, "formation_energy_with_fermi_level_in_mid_gap_eV": 1.43, "growth_for_these_energies": {"chemical_potentials_from_elements_at_0_K_eV": {"S": -2.01, "N": -0.79}, "in_equilibrium_with": ["solid Zr₄N₅ from OQMD", "solid Zr₂N₂S from the Materials Project"]}}, "ground_state": {"method": "r²SCAN", "program": "our DFT code", "energy_above_hull_meV_per_atom": 0, "magnetic_order": "none"}, "notes_on_the_results": {"notes": ["Charges from +1 to −1 were calculated, in a supercell of 84 atoms whose images lie 9.8 Å apart. There, at one mean-value k-point, away from Γ, VASP relaxed ten defect structures with PBEsol, and then, with r²SCAN, the best at each charge that the defect held. A relaxation stops, often at its first step in the second functional, once it is predicted to gain under 4 meV more in the first or 8 meV in the second, and that gain is counted. One that runs out of steps may have up to 50 meV left. The size correction (after Kumagai and Oba) uses a static permittivity of 46 to 70 by axis. Of three sites it is on the one that is lowest at a charge of +1, by 0.31 and 1.61 eV in PBEsol. Its other charges were started only there, and on another site its levels may differ. Of the four sites that N has, only three were calculated.", "Aligned by the mean electrostatic potential, HSE06's valence-band top lies 0.42 eV below r²SCAN's, and its conduction-band bottom 0.15 eV above r²SCAN's, whose gap is 1.41 eV with the supercell's settings. Unless it is said below, a deep level stays put while those edges move, so its depth changes by that edge's shift.", "The level (+1/0) is shallow: no deeper state of its electron was found by a search that began in PBEsol, and a hydrogen-like model with a calculated band mass of 1.7 free-electron masses binds it by under 0.01 eV.", "At a charge of +1, it has 6 Zr at 2.56 to 2.69 Å and 4 N at 2.90 to 3.08 Å, where N had 6 Zr at 2.32 to 2.73 Å and 4 N at 2.98 to 3.03 Å.", "By these energies the crystal can't form from N₂ at 1000 K and 1 bar (−1.03 eV for N), so the growth that needs the least of that gas is taken, whether or not it is the best.", "At a charge of −1 the extra electrons spread widely from each of the search's usual starting structures that settled in PBEsol, whose conduction band lies too low. So four distorted starting structures were relaxed again at a k-point where that band lies 0.35 eV higher. None gave a settled structure with those electrons localised in the gap. A DX centre isn't ruled out."]}, "run_times": {"this_property": ["Our DFT code, r²SCAN single point (28 atoms, 32 k-points): 14 s on 4 vCPUs (AMD EPYC).", "Our DFT code, HSE06 single point with band energies (28 atoms, 48 k-points, bands at 1 k-point): 4.0 min on 16 vCPUs (AMD EPYC).", "Our DFT code, r²SCAN single point with band energies (28 atoms, 81 k-points, bands at 4 k-points): 9 s on 16 vCPUs (AMD EPYC).", "Our DFT code, r²SCAN DFPT Γ-point phonons, permittivity and Born charges with their ground state (28 atoms, 84 k-points, further k-points of its own for the field's response): 3.0 min on 16 vCPUs (AMD EPYC).", "pydefect, finite-size charge corrections, 9 runs: 2 to 4 s each on 4 vCPUs (AMD EPYC), summing to 25 s.", "Its runs, timed or not, include those on the perfect crystal, and any on an element, but not those behind its hull of competing phases."]}}